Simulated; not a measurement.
{"formula": "Rb2Zn3(SeO3)4", "space_group": "P2_1/c", "property": "relaxed structure and ground state", "method": {"name": "LDA", "program": "dft", "in_general": "The crystal is relaxed with density functional theory in a plane-wave PAW code, using LDA, the local density approximation, with spin. DFT starts from a learned potential's guess (PET-MAD or PET-OMat) where that lies near the starting structure, and from the starting structure too where the guess goes far. A few collinear magnetic orders are tried wherever a moment survives, and the relaxation keeps the starting symmetry unless such an order lowers it. All this is at 0 K, for perfectly ordered crystals, without zero-point energy, spin–orbit coupling, a Hubbard U or long-range dispersion forces.", "caveats": ["Its PAW files were made for PBE, and in tests two programs' LDA formation energies typically differed by 0.01 eV per atom, and by 0.02 in oxides."]}, "structure": {"cell": {"a": 14.083, "b": 6.644, "c": 14.469, "beta": 93.68}, "sites": [["Rb", "4e", -0.0054, 0.1416, 0.3329], ["Rb", "4e", 0.4966, 0.6682, 0.1727], ["Zn", "4e", 0.1156, 0.1616, 0.0787], ["Zn", "4e", 0.2566, 0.096, 0.7733], ["Zn", "4e", 0.389, 0.1391, 0.0792], ["Se", "4e", 0.1117, 0.6373, 0.4081], ["Se", "4e", 0.2483, 0.5548, 0.7275], ["Se", "4e", 0.2591, -0.0344, 0.5593], ["Se", "4e", 0.3809, 0.6779, 0.4094], ["O", "4e", 0.0033, 0.7213, 0.3656], ["O", "4e", 0.0853, 0.092, 0.9504], ["O", "4e", 0.1498, 0.0613, 0.5763], ["O", "4e", 0.1545, 0.5819, 0.3041], ["O", "4e", 0.1829, 0.5733, 0.6239], ["O", "4e", 0.1938, 0.1503, 0.2723], ["O", "4e", 0.3179, 0.161, 0.5128], ["O", "4e", 0.3087, 0.5419, 0.1703], ["O", "4e", 0.3535, 0.0497, 0.2002], ["O", "4e", 0.3663, 0.0527, 0.8599], ["O", "4e", 0.4062, 0.6195, 0.5225], ["O", "4e", 0.4887, 0.7527, 0.3751]], "relaxed_in": "LDA", "starting_structure": "a measured one from the Crystallography Open Database", "before_relaxation": {"space_group": "P2_1/c", "cell": {"a": 14.063, "b": 7.103, "c": 14.608, "beta": 94.31}, "sites": [["Rb", "4e", 0.0001, 0.1315, 0.339], ["Rb", "4e", 0.4964, 0.6597, 0.1673], ["Zn", "4e", 0.1052, 0.1591, 0.0758], ["Zn", "4e", 0.2582, 0.101, 0.7702], ["Zn", "4e", 0.3867, 0.1257, 0.0782], ["Se", "4e", 0.1187, 0.6181, 0.4045], ["Se", "4e", 0.2446, 0.5437, 0.7274], ["Se", "4e", 0.2556, 0.0068, 0.552], ["Se", "4e", 0.383, 0.6713, 0.4061], ["O", "4e", 0.016, 0.7262, 0.3717], ["O", "4e", 0.0794, 0.0836, 0.9475], ["O", "4e", 0.145, 0.0764, 0.5702], ["O", "4e", 0.1504, 0.5539, 0.3008], ["O", "4e", 0.1774, 0.5582, 0.6274], ["O", "4e", 0.2006, 0.15, 0.2735], ["O", "4e", 0.3058, 0.1983, 0.5095], ["O", "4e", 0.308, 0.5044, 0.1594], ["O", "4e", 0.3518, 0.0324, 0.1998], ["O", "4e", 0.3717, 0.0399, 0.8534], ["O", "4e", 0.4045, 0.6162, 0.5178], ["O", "4e", 0.4908, 0.7456, 0.3788]]}}, "values": {"volume_Å3_per_atom": 16.08, "density_g_per_cm3": 4.3, "formation_energy_eV_per_atom": -1.443, "band_gap_eV": 4.04, "least_direct_gap_eV": 4.04, "magnetic_order": "none"}, "measured": ["The calculation began from the structure of COD 1560652 (Lü et al., Journal of Solid State Chemistry, 2016, doi:10.1016/j.jssc.2016.09.031)."], "notes_on_the_results": {"notes": ["Relaxed Rb₂Zn₃(SeO₃)₄: space group P2_1/c, 84 atoms in the primitive cell, 16.08 Å³ per atom, 4.30 g/cm³", "Neighbours: Rb1 and Rb2 have 7 O at 2.72 to 3.28 Å [1 more O at 3.67 to 3.73 Å]. Zn1, Zn2 and Zn3 have 4 O at 1.89 to 1.96 Å [ZnO₄, with angles of 92 to 132°]. Se1, Se2, Se3 and Se4 have 3 O at 1.69 to 1.71 Å [SeO₃ trigonal pyramid]. O1 and O12 have 1 Se at 1.70 Å, 1 Zn at 1.94 to 1.96 Å (Se–O–Zn 124 to 125°) and 2 Rb at 2.83 to 2.99 Å. O2, O3, O4, O6, O8, O10 and O11 have 1 Se at 1.69 to 1.71 Å, 1 Zn at 1.90 to 1.95 Å (Se–O–Zn 118 to 130°) and 1 Rb at 2.72 to 2.99 Å. O5 has 1 Se at 1.71 Å, 1 Zn at 1.92 Å (Se–O–Zn 118°) and 1 Rb at 3.23 Å. O7 has 1 Se at 1.70 Å and 1 Zn at 1.89 Å (Se–O–Zn 126°). O9 has 1 Se at 1.71 Å, 1 Zn at 1.94 Å (Se–O–Zn 128°) and 2 Rb at 2.82 and 3.28 Å. The shortest Rb–Zn distance is 3.69 Å and Zn–Zn 3.71 Å.", "DFT ends in this structure both from the starting structure and from a learned potential's guess.", "Formation energy: −1.443 eV per atom, from bcc Rb (space group Im-3m), hcp Zn (space group P6_3/mmc), trigonal Se (space group P3_121) and O₂ molecules.", "Magnetism: no moments survive from a start with parallel spins.", "Band gap (LDA): 4.04 eV, direct, at a point near k = (0, 0.42, 0). Here k is in the reciprocal axes of the conventional cell."]}, "run_times": {"this_calculation": ["The learned potential PET-MAD, first guess at the structure, which DFT may not use (84 atoms): 20 s on 4 vCPUs (Intel Xeon).", "LDA single point, 3 runs (84 atoms): from 30 s (36 k-points) to 53 s (8 k-points, spin-polarised) on 16 vCPUs, summing to 2.2 min.", "LDA relaxation, 3 runs (84 atoms): from 17 s (4 k-points, 2 steps) to 52 s (8 k-points, 9 steps) on 16 vCPUs, summing to 1.7 min.", "LDA single point with band energies, 3 runs (84 atoms, 8 k-points): from 51 s (bands at 37 k-points) to 58 s (bands at 34 k-points) on 16 vCPUs (AMD EPYC), summing to 2.7 min.", "Together these used 1.8 vCPU-hours."]}}